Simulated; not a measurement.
{"formula": "BaAg2SbSe4", "space_group": "I222", "property": "Bader charges", "method": {"name": "r²SCAN+rVV10, with Bader's analysis of the density", "program": "our DFT code", "known_error": "In our tests on over 100 crystals, our DFT code's and VASP's mean charges of an element differed by 0.01 e in the median, and by about 0.3 e at most, in perchlorates, where our DFT code's match a calculation with all the electrons."}, "notes": ["A Bader charge is not an oxidation state: in a salt it's usually smaller, and in an alloy it also counts how the atoms share the space.", "Our own script averages the atoms' charges, and gives any maximum of the density on a bond between two like atoms of a non-metal or metalloid to those atoms.", "Electrons between the atoms, as in an electride, count as an atom's unless the density has a maximum there.", "The values leave out spin–orbit coupling."], "caution": "The crystal's structure or ground state is in some doubt; see the notes after the results.", "values": {"mean_charges_e": {"Ag": 0.28, "Ba": 1.49, "Sb": 1.03, "Se": -0.77}, "mean_basin_volumes_Å3": {"Ag": 22.6, "Ba": 27.7, "Sb": 23.5, "Se": 32.2}}, "structure": {"cell": {"a": 7.129, "b": 7.543, "c": 8.376}, "sites": [["Ag", "4i", 0, 0, 0.322], ["Ba", "2b", 0.5, 0, 0], ["Sb", "2d", 0, 0.5, 0], ["Se", "8k", 0.2116, 0.2961, 0.1823]], "relaxed_in": "r²SCAN+rVV10", "starting_structure": "a calculated one from the Alexandria database"}, "ground_state": {"method": "r²SCAN+rVV10", "program": "our DFT code", "energy_above_hull_meV_per_atom": 91, "magnetic_order": "antiferromagnetic", "kind_of_order_is_decided_in_this_method": false}, "notes_on_the_results": {"notes": ["The remaining notes are on the crystal's structure and ground state.", "The magnetic order is undecided, since the lowest states are too close to rank with confidence. DFT often gives a metal weak moments that the real one lacks, so this one's may not be real.", "In its magnetic order, a distortion strains the crystal by up to 0.3%, which is averaged out in the structure that is given."]}, "run_times": {"this_property": ["Our DFT code, r²SCAN+rVV10 single point with Bader charges (16 atoms, 192 k-points, spin-polarised): 63 s on 16 vCPUs (AMD EPYC)."]}}